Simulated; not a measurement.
{"formula": "ZrNbFe4", "space_group": "F-43m", "property": "optical response and colour of a metal", "method": {"name": "r²SCAN", "program": "dft", "known_error": "In our tests on 21 metals, its reflectance near 633 nm missed the measured one by 4 percentage points in the median, but by 19 to 28 in copper, TiN and AuAl₂, and in an earlier test by 38 in VN."}, "notes": ["The spectrum is that of independent particles, without local fields or spin–orbit coupling. The free electrons' damping isn't calculated, but taken as 0.1 eV. The transitions between bands are smeared by 0.1 eV, and their lifetimes, which would smooth peaks and dips, are left out.", "A reflectance is a flat surface's at normal incidence, and the colour is that of its mirror reflection in daylight. They and ε are means over polarisations. The film is free-standing and has that mean ε, and the sunlight is AM1.5G. The sphere is far smaller than the wavelength, and a value for a range is a mean over photon energy.", "These are the figures of the magnetic order that is given, and can change much with that order. The plasma energy and colour can be far off if the moments are false.", "The lowest plasmon is taken as the first energy at which ε₁ rises through zero with an ε₂ under 2, or under 5 if that zero is sharp. The strongest peak of energy loss can lie far higher. Over 8 eV ε₁ often grazes zero, so the plasmon can be many eV wide, and another zero could have counted. Its energy hasn't been tested against measurement.", "The remaining notes are on the crystal's structure and ground state.", "r²SCAN puts the magnetic metals Cr, Fe and Co too low in energy beside many of their compounds, so one that has been made can seem unstable, most of all where that element is among its competing phases.", "r²SCAN can give a metal moments that are too large, or that the real one lacks, and can choose the wrong order."], "caution": "The crystal's structure or ground state is in some doubt; see the notes after the results.", "values": {"unscreened_plasma_energy_of_free_electrons_eV": 3.59, "lowest_plasmon_eV": 9.64, "interband_onset_eV": null, "reflectance_percent": {"450 nm": 54, "550 nm": 58, "633 nm": 61, "650 nm": 61}, "permittivity_at_633_nm": {"ε1": -0.88, "ε2": 31}, "interband_ε2": {"0.5 eV": 42, "0.75 eV": 33, "1 eV": 39, "1.25 eV": 38, "1.5 eV": 34, "2 eV": 30, "3 eV": 18, "5 eV": 9.7}, "plasmonic_quality_−ε1/ε2_at_633_nm": 0.03, "colour_CIELAB": {"L*": 81, "a*": -1, "b*": 3, "C*": 3}, "sunlight_absorbed_by_an_opaque_piece_percent": 40, "daylight_through_a_10_nm_film_percent": 16, "absorption_of_a_small_sphere_in_water_um2_per_um3": {"400 to 700 nm": 11, "700 to 1350 nm": 3.4}, "mean_interband_ε2_from_800_to_2500_nm": 37}, "structure": {"cell": {"a": 6.999}, "sites": [["Zr", "4a", 0, 0, 0], ["Nb", "4c", 0.25, 0.25, 0.25], ["Fe", "16e", 0.6248, 0.6248, 0.6248]], "relaxed_in": "r²SCAN", "starting_structure": "a calculated one from the Materials Project"}, "ground_state": {"method": "r²SCAN", "program": "dft", "energy_above_hull_meV_per_atom": 28, "magnetic_order": "ferrimagnetic"}, "notes_on_the_results": {"notes": ["The mean ε₁ first rises through zero at 0.63 eV, but with an ε₂ of 39 that is too damped to count as a plasmon. The lowest zero that is sharp, or has little loss, is the plasmon at 9.64 eV.", "The mean ε₂ of the transitions between bands is already over 1 at 0.3 eV, the lowest energy that is looked at, so no onset is given. A clear window, in which it stays under 1 just above the plasmon, is looked for only where the plasmon lies under 5 eV.", "The absorption of a small sphere of it in water has no strong, clear peak between 0.5 and 5 eV, but rises to 52 μm² per μm³ by 5 eV. The sphere's plasmon needs ε₁ near −3.5 and a small ε₂.", "The remaining notes are on the crystal's structure and ground state.", "Another structure of this formula, one from the Materials Project in space group P-3m1, lies 16 meV per atom below the crystal."]}, "run_times": {"this_property": ["r²SCAN single point with independent-particle optics (6 atoms, 1,024 k-points, 108 bands, k·p interpolation between the k-points, spin-polarised): 94 s on 4 vCPUs (AMD EPYC)."]}}